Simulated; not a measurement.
{"formula": "PrPd2As2", "space_group": "I4/mmm", "property": "relaxed structure and formation energy", "method": {"name": "r²SCAN", "program": "our DFT code", "known_error": "On compounds of trivalent lanthanides with 4f in the core in our tests, it missed measured volumes by 1.5% and five formation enthalpies by 0.1 eV per atom on average. Its competing phases and elements may have used one too. Put on one zero, their energies agreed within 0.13 meV per atom in nine of ten, but about one magnetic run in fifty ended in another state."}, "notes": ["A learned potential took the relaxation's first steps, and DFT finished it. No distortion of lower symmetry was looked for, except any that an order of spins or orbitals brings, so the crystal may be unstable against one.", "The hull is built from a list of measured and predicted phases of these elements, in the same method. Most of those were relaxed by a learned potential and then loosely by DFT, which in a few left the potential's cell as it was.", "The states at the Fermi level are averaged over about 0.1 eV.", "The formation energy is relative to double hcp Pr, fcc Pd (ferromagnetic in r²SCAN, unlike the real metal; the moments lower that metal by about 10 meV per Pd atom) and black As (not its usual form).", "A real form can lie above another if it is made at high pressure or temperature. DFT can also misrank two forms, as r²SCAN puts rutile above anatase, and hcp Co above bcc.", "Pr is calculated as trivalent, with its 4f electrons held in the core, so their moment and levels are left out. Its PAW file is pslibrary's, regenerated with an added f projector that was set by agreement with VASP.", "Holding 4f in the core leaves false steps in formation energy from one lanthanide to the next. The energy above the hull mostly cancels these steps. A frozen 4f shell overstates the lanthanides' contraction."], "values": {"formation_energy_eV_per_atom": -0.936, "energy_above_hull_meV_per_atom": 28, "band_gap_eV": 0.0, "states_at_fermi_level_per_eV_per_atom": 0.28, "unenhanced_sommerfeld_coefficient_mJ_per_K2_per_mol_of_atoms": 0.67, "density_g_per_cm3": 8.68, "volume_Å3_per_atom": 19.27, "magnetic_order_without_4f_moments": "none", "dimensions_of_bonding": 3, "is_polar": false, "nearest_neighbours_Å": {"As–As": 2.51, "Pd–As": 2.54, "Pr–As": 3.29}, "neighbours": {"Pr": "8 As at 3.29 Å and 8 Pd at 3.38 Å [2 more As at 3.97 Å]", "Pd": "4 As at 2.54 Å, 4 Pd at 3.04 Å and 4 Pr at 3.38 Å [PdAs₄ tetrahedron, angles 107 to 115°]", "As": "1 As at 2.51 Å, 4 Pd at 2.54 Å and 4 Pr at 3.29 Å"}, "lowest_mixture_of_other_formulas": [{"formula": "PrPd3As2", "space_group": "C2/m", "share_of_atoms": 0.72, "formation_energy_eV_per_atom": -0.888, "structure_is_by_analogy": true}, {"formula": "PrAs", "space_group": "Fm-3m", "share_of_atoms": 0.16, "formation_energy_eV_per_atom": -1.77, "structure_is_from": "the Materials Project"}, {"formula": "PdAs2", "space_group": "Pa-3", "share_of_atoms": 0.12, "formation_energy_eV_per_atom": -0.345, "structure_is_from": "the Materials Project"}], "energy_above_that_mixture_meV_per_atom": 28}, "structure": {"cell": {"a": 4.294, "c": 10.453}, "sites": [["Pr", "2a", 0, 0, 0], ["Pd", "4d", 0, 0.5, 0.25], ["As", "4e", 0, 0, 0.3799]], "relaxed_in": "r²SCAN", "before_relaxation": {"source": "a calculated one from the Materials Project", "space_group": "I4/mmm", "cell": {"a": 4.293, "c": 10.458}, "sites": [["Pr", "2a", 0, 0, 0], ["Pd", "4d", 0, 0.5, 0.25], ["As", "4e", 0, 0, 0.3802]]}}, "notes_on_the_results": {"notes": ["Through its 8 As, Pr shares faces with 4 Pr, edges with 4 Pr and 8 Pd, and corners with 16 Pd. Through its 4 As, Pd shares edges with 4 Pr and 4 Pd, and corners with 8 Pr and 4 Pd (Pd–As–Pd 115°).", "Another structure of this formula, one built by analogy with a form of PrNi₂As₂, in space group P4/nmm, lies 19 meV per atom below the crystal. That structure has a formation energy of −0.954 eV per atom and 19.4 Å³ per atom, and is listed with 10 atoms in its primitive cell. On its own mesh of k-points, that structure's gap is zero in r²SCAN.", "The relaxed crystal is itself among the listed phases, one from the Materials Project, and the Materials Project or the COD lists a sample in its space group.", "No lower state came from starting with parallel spins."]}, "run_times": {"relaxation_and_ground_state": ["The learned potential PET-OMat, first guess at the structure, which DFT may not use (5 atoms): 8 s on 4 vCPUs (AMD EPYC).", "Our DFT code, r²SCAN single point, 5 runs (5 atoms): from 7 s (400 k-points, light settings) to 11 s (864 k-points) on 4 vCPUs (AMD EPYC), summing to 44 s.", "Our DFT code, r²SCAN relaxation, 2 runs (5 atoms): 11 s (400 k-points, 4 steps) and 21 s (864 k-points, 5 steps) on 4 vCPUs (AMD EPYC).", "Our DFT code, r²SCAN single point with band energies (5 atoms, 512 k-points, bands at 199 k-points): 19 s on 4 vCPUs (AMD EPYC).", "Together these used 6.9 vCPU-minutes."]}}